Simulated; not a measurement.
{"formula": "Ti3Ir4In", "space_group": "P4/mmm", "property": "relaxed structure and formation energy", "method": {"name": "r²SCAN", "program": "our DFT code", "known_error": "On alloys and other crystals with few anions or none in our tests, it missed measured formation enthalpies by 0.05 eV per atom and volumes by 1.5% on average. Its competing phases and elements may have used any of our builds. Put on one zero, their energies agreed within 0.13 meV per atom in nine of ten, but about one magnetic run in fifty ended in another state."}, "notes": ["A learned potential took the relaxation's first steps, and DFT finished it. No distortion of lower symmetry was looked for, except any that an order of spins or orbitals brings, so the crystal may be unstable against one.", "The values with spin–orbit coupling rest on a further run, with no atom moved. All the others leave it out. In our tests on six compounds, our DFT code and VASP differed by 0.01 eV per atom on average in the coupling's effect on the formation energy.", "The hull is built from a list of measured and predicted phases of these elements, in the same method. Most of those were relaxed by a learned potential and then loosely by DFT, which in a few left the potential's cell as it was.", "In our tests the cohesive energies of 22 transition metals missed by 0.4 eV per atom on average, and a compound carries its elements' errors in proportion.", "The states at the Fermi level are averaged over about 0.1 eV.", "A label such as Ti1 counts that element's sites, in the structure's order.", "The formation energy is relative to ω-Ti (lower in r²SCAN than its usual form), fcc Ir and tetragonal In.", "Our list of phases has no other structure of this formula, so none was compared."], "structure": {"cell": {"a": 4.147, "c": 7.123}, "sites": [["Ti", "1a", 0, 0, 0], ["Ti", "1b", 0, 0, 0.5], ["Ti", "1c", 0.5, 0.5, 0], ["Ir", "4i", 0, 0.5, 0.2402], ["In", "1d", 0.5, 0.5, 0.5]], "relaxed_in": "r²SCAN", "before_relaxation": {"source": "a calculated one from the Alexandria database", "space_group": "P4/mmm", "cell": {"a": 4.163, "c": 7.186}, "sites": [["Ti", "1a", 0, 0, 0], ["Ti", "1b", 0, 0, 0.5], ["Ti", "1c", 0.5, 0.5, 0], ["Ir", "4i", 0, 0.5, 0.2414], ["In", "1d", 0.5, 0.5, 0.5]]}}, "values": {"formation_energy_eV_per_atom": -0.802, "energy_above_hull_meV_per_atom": 38, "cohesive_energy_eV_per_atom": 6.42, "band_gap_eV": 0.0, "states_at_fermi_level_per_eV_per_atom": 0.47, "unenhanced_sommerfeld_coefficient_mJ_per_K2_per_mol_of_atoms": 1.11, "density_g_per_cm3": 13.93, "volume_Å3_per_atom": 15.31, "magnetic_order": "none", "formation_energy_with_spin_orbit_eV_per_atom": -0.788, "band_gap_with_spin_orbit_eV": 0.0, "states_at_fermi_level_with_spin_orbit_per_eV_per_atom": 0.46, "dimensions_of_bonding": 3, "is_polar": false, "nearest_neighbours_Å": {"Ti–Ir": 2.69, "Ir–In": 2.78}, "neighbours": {"Ti1": "8 Ir at 2.69 Å and 4 Ti at 2.93 Å [cuboctahedron]", "Ti2": "8 Ir at 2.78 Å and 4 In at 2.93 Å [cuboctahedron]", "Ti3": "8 Ir at 2.69 Å and 4 Ti at 2.93 Å [cuboctahedron]", "Ir": "6 Ti (4 at 2.69 and 2 at 2.78 Å), 2 In at 2.78 Å and 4 Ir at 2.93 Å [cuboctahedron]", "In": "8 Ir at 2.78 Å and 4 Ti at 2.93 Å [cuboctahedron]"}, "lowest_mixture_of_other_formulas": [{"formula": "Ti3Ir4", "space_group": "P-1", "share_of_atoms": 0.438, "formation_energy_eV_per_atom": -0.93, "structure_is_by_analogy": true}, {"formula": "Ti2Ir3In2", "space_group": "R-3m", "share_of_atoms": 0.438, "formation_energy_eV_per_atom": -0.716, "structure_is_by_analogy": true}, {"formula": "TiIr", "space_group": "Cmmm", "share_of_atoms": 0.125, "formation_energy_eV_per_atom": -0.957, "structure_is_from": "OQMD"}], "energy_above_that_mixture_meV_per_atom": 38}, "notes_on_the_results": {"notes": ["No lower state came from starting with parallel or opposed spins."]}, "run_times": {"relaxation_and_ground_state": ["The learned potential PET-MAD, first guess at the structure, which DFT may not use (8 atoms): 10 s on 4 vCPUs (Intel Xeon).", "Our DFT code, r²SCAN single point, 11 runs: from 8 s (8 atoms, 72 k-points, spin-polarised) to 25 s (16 atoms, 144 k-points, spin-polarised, light settings) on 4 vCPUs (AMD EPYC), summing to 2.4 min.", "Our DFT code, r²SCAN single point, 2 runs (16 atoms, spin-polarised, light settings): 14 s (144 k-points) and 20 s (150 k-points) on 16 vCPUs (AMD EPYC).", "Our DFT code, r²SCAN relaxation (8 atoms, 294 k-points, 6 steps): 15 s on 4 vCPUs (AMD EPYC).", "Our DFT code, r²SCAN single point with band energies (8 atoms, 384 k-points, bands at 186 k-points): 18 s on 4 vCPUs (AMD EPYC).", "Our DFT code, r²SCAN single point with density of states (8 atoms, 144 k-points, 1,152-point k-mesh for the density of states): 13 s on 4 vCPUs (AMD EPYC).", "Our DFT code, r²SCAN+SOC single point with density of states (8 atoms, 144 k-points, 1,152-point k-mesh for the density of states): 18 s on 16 vCPUs (AMD EPYC).", "Together these used 27 vCPU-minutes."]}}